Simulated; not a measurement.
{"formula": "Rb3Ag2SrF9", "space_group": "C2/m", "property": "relaxed structure and formation energy", "method": {"name": "r²SCAN", "program": "dft", "known_error": "On oxides and halides in our tests, it missed measured formation enthalpies by 0.07 eV per atom and volumes by 1% on average. Its competing phases and elements may have used any of our builds. Put on one zero, their energies agreed within 0.13 meV per atom in nine of ten, but about one magnetic run in fifty ended in another state."}, "notes": ["A learned potential took the relaxation's first steps, and DFT finished it. No distortion of lower symmetry was looked for, except any that an order of spins or orbitals brings, so the crystal may be unstable against one.", "The hull is built from a list of measured and predicted phases of these elements, in the same method. Most of those were relaxed by a learned potential and then loosely by DFT, which in a few left the potential's cell as it was.", "In our tests the cohesive energies of 22 transition metals missed by 0.4 eV per atom on average, and a compound carries its elements' errors in proportion.", "A label such as Rb1 counts that element's sites, in the structure's order.", "The formation energy is relative to bcc Rb, fcc Ag, fcc Sr (ferromagnetic in r²SCAN, unlike the real metal; the moments lower that metal by about 8 meV per Sr atom) and F₂ molecules.", "Our list of phases has no other structure of this formula, so none was compared.", "Its gap is called direct or indirect in the zone of the magnetic cell, which is twice as large as the crystal's primitive cell and folds its bands.", "r²SCAN can choose the wrong magnetic order, or give one to a crystal that really has none."], "caution": "Some of these results are doubtful; see the notes after them.", "values": {"formation_energy_eV_per_atom": -2.555, "energy_above_hull_meV_per_atom": 54, "cohesive_energy_eV_per_atom": 3.73, "band_gap_eV": 0.31, "gap_is_direct": false, "least_direct_gap_eV": 0.32, "density_g_per_cm3": 4.5, "volume_Å3_per_atom": 17.98, "magnetic_order": "antiferromagnetic", "kind_of_order_is_decided_in_this_method": true, "net_moment_μB_per_formula_unit": 0.0, "dimensions_of_bonding": 3, "is_polar": false, "nearest_neighbours_Å": {"Ag–F": 2.15, "Sr–F": 2.34, "Rb–F": 3.0}, "neighbours": {"Rb1": "12 F (2 at 3.00, 4 at 3.14 and 6 at 3.16 Å) [RbF₁₂ cuboctahedron]", "Rb2": "12 F at 3.05 to 3.57 Å [RbF₁₂ cuboctahedron]", "Ag": "6 F at 2.15 to 2.21 Å [AgF₆ octahedron]", "Sr": "6 F (2 at 2.34 and 4 at 2.35 Å) [SrF₆ octahedron, angles 86 to 94°]", "F1 and F2": "2 Ag at 2.17 to 2.20 Å (180° apart) and 4 Rb at 3.05 to 3.16 Å", "F3": "1 Ag at 2.15 Å, 1 Sr at 2.34 Å and 4 Rb (1 at 3.00, 2 at 3.16 and 1 at 3.57 Å)", "F4": "1 Ag at 2.21 Å, 1 Sr at 2.35 Å and 4 Rb at 3.11 to 3.34 Å"}, "shortest_distances_of_other_pairs_Å": {"Rb–Ag": 3.67, "Rb–Sr": 3.91}, "lowest_mixture_of_other_formulas": [{"formula": "RbAgF3", "space_group": "I4/mcm", "share_of_atoms": 0.667, "formation_energy_eV_per_atom": -2.067, "structure_is_from": "the Materials Project"}, {"formula": "SrF2", "space_group": "Fm-3m", "share_of_atoms": 0.2, "formation_energy_eV_per_atom": -4.24, "structure_is_from": "the Materials Project"}, {"formula": "RbF", "space_group": "Fm-3m", "share_of_atoms": 0.133, "formation_energy_eV_per_atom": -2.87, "structure_is_from": "the Materials Project"}], "energy_above_that_mixture_meV_per_atom": 54}, "structure": {"cell": {"a": 10.848, "b": 6.326, "c": 7.861, "beta": 90.87}, "sites": [["Rb", "2a", 0, 0, 0], ["Rb", "4i", 0.3349, 0, 0.3115], ["Ag", "4i", 0.3325, 0, 0.8445], ["Sr", "2c", 0, 0, 0.5], ["F", "2b", 0, 0.5, 0], ["F", "4e", 0.25, 0.25, 0], ["F", "4i", 0.1644, 0, 0.6967], ["F", "8j", 0.0902, 0.2554, 0.3246]], "relaxed_in": "r²SCAN", "before_relaxation": {"source": "a calculated one from the Alexandria database", "space_group": "P-3m1", "cell": {"a": 6.409, "c": 7.966}, "sites": [["Rb", "1a", 0, 0, 0], ["Rb", "2d", "1/3", "2/3", 0.3127], ["Ag", "2d", "1/3", "2/3", 0.8433], ["Sr", "1b", 0, 0, 0.5], ["F", "3e", 0.5, 0, 0], ["F", "6i", 0.1696, 0.8304, 0.6809]]}}, "notes_on_the_results": {"notes": ["The crystal's relaxation began in space group P-3m1 with 15 atoms in the primitive cell, and didn't keep that symmetry.", "Through its 6 F, Ag shares corners with 3 Ag (Ag–F–Ag 180°) and 3 Sr. Through its 6 F, Sr shares corners with 6 Ag. That count leaves out Rb.", "Without a U, the gap in r²SCAN of a compound with moments on an open d shell can be several times too narrow."]}, "run_times": {"relaxation_and_ground_state": ["The learned potential PET-MAD, first guess at the structure, which DFT may not use (15 atoms): 13 s on 4 vCPUs (AMD EPYC).", "r²SCAN single point, 4 runs (15 atoms): from 14 s (36 k-points, spin-polarised) to 33 s (144 k-points, spin-polarised, light settings) on 4 vCPUs (Intel Xeon), summing to 90 s.", "r²SCAN single point, 13 runs (spin-polarised): from 8 s (15 atoms, 288 k-points, light settings) to 1.9 min (30 atoms, 256 k-points) on 16 vCPUs, summing to 6.7 min.", "r²SCAN relaxation, 2 runs (spin-polarised): 17 s (15 atoms, 144 k-points, 5 steps) and 51 s (30 atoms, 36 k-points, 8 steps) on 16 vCPUs (Intel Xeon).", "r²SCAN single point (15 atoms, 135 k-points, spin-polarised, light settings): 2.5 min on 4 vCPUs (Intel Xeon).", "r²SCAN single point with band energies, 3 runs (30 atoms, 256 k-points, spin-polarised): from 79 s (bands at 15 k-points) to 3.0 min (bands at 92 k-points) on 16 vCPUs (Intel Xeon), summing to 7.2 min.", "Together these used 4.3 vCPU-hours."]}}